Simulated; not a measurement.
{"material": "amorphous C₆₁B₂₄N₁₅ at 3.048 g/cm³", "nominal_atomic_percent": {"B": 24.0, "C": 61.0, "N": 15.0}, "how_its_cells_were_made": "Learned potentials (NEPs) cooled 6 melts of about 101 atoms (starting temperature 4800 to 5400 K) at 10 to 180 K/ps, at the stated density. Of several coolings of each, the amorphous one of lowest energy was annealed by the learned potential PET-MAD. The amorphous ones were 4 from NEP89. VASP, in r²SCAN+rVV10 without spin, then relaxed each glass's atoms at 0 K. Springs hindered gas molecules from forming while it was hot. The density is an input. So fast a quench leaves far more dangling bonds than a real film has, and the composition may really crystallise or unmix.", "cell": "Number 4 of 4. One cell's values scatter about the glass's.", "atoms_in_the_cell": {"B": 25, "C": 62, "N": 15}, "structure": {"method": "A learned potential's quench, last relaxed in r²SCAN+rVV10 by our DFT code.", "cubic_cell_side_angstrom": 8.739, "positions_angstrom": {"B": [[1.1, 5.78, 3.65], [7.95, 6.4, 3.08], [1.63, 3.99, 7.85], [4.98, 8.31, 0.07], [6.17, 6.76, 4.61], [5.31, 3.14, 1.4], [4.92, 8.69, 4.76], [0.66, 2.0, 4.1], [1.02, 6.21, 1.5], [4.96, 0.93, 2.28], [8.62, 8.11, 7.46], [3.76, 4.12, 4.46], [7.4, 1.91, 1.9], [3.26, 5.46, 2.12], [7.69, 8.45, 0.85], [4.15, 6.2, 5.32], [2.18, 8.18, 6.55], [4.12, 4.39, 7.09], [0.19, 2.7, 5.79], [2.23, 1.18, 4.66], [5.96, 4.54, 5.39], [3.26, 8.5, 2.19], [7.5, 4.47, 1.39], [7.26, 2.28, 0.26], [2.48, 2.28, 6.59]], "C": [[6.28, 6.16, 7.17], [1.54, 8.59, 0.53], [6.23, 2.16, 6.04], [1.43, 2.41, 7.86], [0.56, 8.57, 2.8], [6.56, 1.03, 7.04], [7.72, 1.66, 7.74], [1.66, 2.86, 5.29], [0.56, 5.96, 6.1], [2.9, 6.35, 8.27], [8.49, 4.87, 8.45], [5.89, 2.08, 2.38], [2.18, 4.03, 4.52], [1.69, 0.3, 1.97], [6.7, 1.87, 4.65], [6.28, 3.87, 7.89], [3.58, 1.81, 0.42], [7.22, 8.4, 6.79], [4.36, 2.61, 4.41], [5.94, 4.81, 1.61], [5.45, 4.77, 2.92], [0.87, 0.38, 4.19], [7.89, 0.35, 2.26], [7.52, 8.46, 5.39], [0.4, 4.82, 7.18], [5.07, 0.67, 7.5], [7.72, 3.81, 3.67], [3.61, 4.55, 0.8], [4.55, 2.0, 8.06], [1.7, 5.6, 5.13], [2.76, 6.26, 5.75], [5.48, 5.1, 7.9], [3.74, 3.08, 1.32], [8.15, 4.06, 6.2], [1.86, 3.77, 3.01], [6.68, 3.57, 6.46], [8.37, 5.16, 3.92], [4.37, 0.71, 6.06], [3.98, 2.81, 6.94], [4.71, 2.15, 5.82], [2.88, 4.83, 8.24], [2.03, 1.56, 0.26], [0.77, 2.8, 2.63], [0.73, 7.55, 6.32], [4.26, 6.81, 0.39], [1.68, 1.83, 1.78], [6.71, 7.15, 3.23], [7.98, 2.54, 4.52], [6.72, 5.9, 5.73], [6.62, 7.38, 7.67], [2.13, 7.08, 0.66], [2.83, 0.69, 6.1], [8.09, 5.38, 5.42], [2.83, 2.63, 2.46], [4.97, 5.4, 0.53], [2.76, 6.91, 6.97], [3.38, 1.74, 3.69], [6.93, 8.5, 3.19], [6.24, 4.02, 3.89], [5.73, 2.6, 3.77], [6.55, 0.38, 4.47], [0.14, 8.36, 5.19]], "N": [[4.11, 0.4, 3.37], [5.73, 2.75, 8.69], [4.88, 7.24, 4.89], [0.17, 8.35, 0.07], [3.33, 7.01, 1.61], [8.62, 5.47, 0.87], [4.45, 4.81, 5.62], [0.14, 1.94, 7.13], [1.84, 5.17, 2.49], [4.16, 0.53, 1.11], [4.19, 5.0, 3.23], [6.49, 7.93, 0.25], [0.52, 7.06, 2.77], [8.1, 3.3, 2.34], [7.53, 3.9, 8.72]]}}, "density": {"method": "It's an input.", "g_per_cm3": 3.05}, "pressure": {"method": "The static pressure at that density, in r²SCAN+rVV10 by our DFT code.", "known_error": "It was within 1.5 GPa of VASP's in 19 films. It depends on the quench, and isn't a prediction of a deposited film's stress.", "caution": "Some of these results are doubtful; see the notes after them.", "gpa": 12.4, "notes_on_the_results": {"caution": ["At this density the quenched network is strongly compressed, so the values below aren't those of a film that is free of stress."]}}, "thermal_conductivity": {"method": "Calculated by the harmonic theory of Allen and Feldman, in r²SCAN+rVV10 without spin, by our plane-wave PAW DFT code. That relaxed the cell's atoms again at its volume, to 0.003 eV/Å, and found its force constants by perturbation theory, at 500 eV and the k-point (¼, ¼, ¼). They were interpolated to 4×4×4 wavevectors, with the long-ranged forces of the Born charges. A mode's diffusivity sums its couplings to the others by the heat flux, and we gave that sum's delta function a Gaussian's standard deviation of 2.8 meV, which is four spacings of the lower half of the modes. The modes have Bose–Einstein statistics, and the structure is frozen at every temperature. Anharmonicity, the long free paths of sound waves, any electrons' heat and a film's interfaces are left out.", "known_error": "It failed its check, and can read far too low. For 17 films of silicon nitride, silicon and carbon at room temperature, it gave a median 0.7 of the measured value, and 0.4 to 1.0 for eight in ten. It told them apart no better than one constant does. Hydrogenated silicon came out at a third of the measured value, and a bulk diamond-like carbon at under a tenth. Three carbon films read 0.8 to 1.5 at room temperature, and 0.4 to 0.9 at 100 K.", "cautions": ["Some of these results are doubtful; see the notes after them."], "at_300_k_w_per_m_k": 2.1, "along_x_y_and_z_at_300_k_w_per_m_k": [2.26, 1.79, 2.26], "by_temperature_w_per_m_k": {"100 K": 0.462, "150 K": 0.895, "200 K": 1.34, "250 K": 1.75, "300 K": 2.1, "400 K": 2.62, "500 K": 2.96, "600 K": 3.19}, "notes_on_the_results": {"cautions": ["In this cell, halving or doubling the Gaussian changes the value at 300 K by 16%.", "In this cell, halving or doubling the Gaussian changes the value at 100 K by 47%."]}}, "dielectric_response": {"method": "Perturbation theory in r²SCAN+rVV10 by our DFT code, on a shifted 2×2×2 mesh, with the ions' part from the harmonic modes at Γ. One soft mode can dominate that part in a cell.", "known_error": "These weren't checked against measurements, and defect levels in a quenched cell's gap can inflate them. In 16 cells the electronic constant was a median 7% above that of a method in VASP, and the static one 11%.", "electronic_dielectric_constant": 9.73, "static_dielectric_constant": 12.2, "mean_born_charges_e": {"B": 1.4, "C": -0.11, "N": -1.88}}, "notes_on_the_results": {"remarks": ["2 of the 6 melts ended with crystallites or stacked layers, and are left out."]}, "run_times": ["r²SCAN+rVV10 relaxation, perturbation theory with a field and Allen–Feldman sums in our DFT code (102 atoms): 369 s on 16 vCPUs (AMD EPYC)."]}